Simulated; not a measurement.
{"formula": "NiPdGe", "space_group": "P4/nmm", "property": "dilute substitutional solute", "of": {"solute": "Ir"}, "method": {"name": "r²SCAN supercell, relaxed in a fixed cell and corrected for its strain", "program": "dft", "known_error": "In pure non-magnetic metals, plain r²SCAN missed 22 measured heats of solution by 0.13 eV on average and up to 0.5, 32 changes of volume by 0.6 Å³ and up to 3.8, with transition metals' the worst, and 18 bindings with a vacancy by 0.07 eV and up to 0.2, and all three heats at saturation were 0.3 to 0.7 eV too high; no compound was checked."}, "notes": ["One atom of Ir took the place of one of Pd or Ni or Ge in a supercell of 48 atoms that repeats every 9.5 Å, and the atoms were relaxed in the fixed cell. Each of three unlike sites was calculated."], "caution": "The crystal's structure or ground state is in some doubt; see the notes after the results.", "values": {"replaces": "Pd", "heat_of_solution_from_its_element_eV": -0.38, "chemical_potential_of_the_replaced_atom_for_that_heat_from_its_element_eV": -0.78, "heat_of_solution_at_saturation_eV": -0.13, "change_of_volume_Å3_per_solute_atom": -1.8}, "structure": {"origin_choice": 2, "cell": {"a": 3.609, "c": 6.214}, "sites": [["Ni", "2a", 0.75, 0.25, 0], ["Pd", "2c", 0.25, 0.25, 0.3604], ["Ge", "2c", 0.25, 0.25, 0.7561]], "relaxed_in": "r²SCAN", "starting_structure": "a calculated one from the Materials Project"}, "ground_state": {"method": "r²SCAN", "program": "dft", "energy_above_hull_meV_per_atom": 0, "magnetic_order": "none"}, "notes_on_the_results": {"notes": ["Its heat of solution on Pd is −0.38 eV, counted from fcc Ir (space group Fm-3m), so dissolving it gives off heat. That is for the growth of the host that favours the solute most, with a chemical potential, counted from the element at 0 K, of −0.78 eV for Pd, in equilibrium with solid NiGe from the Materials Project. The heat would be −0.27 eV on Ni and 2.24 eV on Ge, in the growth that favours each. So those differences needn't be site preferences. The Ir prefers the site of Pd to that of Ni by 0.11 eV where the host is grown poorest in Pd or Ni, and the site of Pd to that of Ni by 0.05 eV where it is poorest in Ge. At saturation the heat on Pd is −0.13 eV, with chemical potentials, counted from the elements at 0 K, of 0.00 eV for Ir and −0.54 eV for Pd, in equilibrium with elemental Ir, solid Ni₃Ge from the Materials Project and solid IrGe from the Materials Project. With little or no cost even then, it may dissolve far beyond the dilute limit, or form a compound that isn't listed.", "With the Ir on Pd, relaxing moves the nearest atoms: 5 Ge by 0.06 Å inwards; 4 Ni by 0.01 Å outwards. The Ir ends 0.03 Å off the site, and as nearest neighbours has 5 Ge at 2.42 to 2.59 Å and 4 Ni at 2.86 Å. By the cell's stress and the host's bulk modulus, each atom of Ir would shrink the crystal by 1.8 Å³, or 13% of a mean atom's volume. The Ir has next to no moment.", "On Ni the Ir would change the volume by +6.6 Å³, has next to no moment, and has 4 Ge at 2.40 Å and 4 Ni at 2.61 Å. On Ge it would change the volume by +3.5 Å³, has a moment of 0.85 μB, and has 4 Ni at 2.46 Å and 5 Pd at 2.56 to 2.73 Å.", "No site between the atoms was calculated. Each cell was relaxed again after the Ir had been pushed 0.3 Å off its place, so that no symmetry could hold it. That gained no more than 0.02 eV. A lower form may still have been missed. Zero-point motion and the entropy of vibrations are left out.", "The remaining notes are on the crystal's structure and ground state.", "Learned potentials relaxed some other structures of this formula and put them higher, and DFT didn't calculate them, so one may still be lower."]}, "run_times": {"this_property": ["Choice of a supercell: 3 s on 16 vCPUs (AMD EPYC).", "r²SCAN single point, 3 runs (6 atoms, 1,728 k-points): 14 to 16 s each on 4 vCPUs (AMD EPYC), summing to 45 s.", "r²SCAN single point, 6 runs (48 atoms): from 28 s (3×3×3 k-mesh, spin-polarised) to 2.8 min (6×6×6 k-mesh, spin-polarised) on 16 vCPUs (AMD EPYC), summing to 6.8 min.", "r²SCAN relaxation in a fixed cell, 10 runs (48 atoms, 3×3×3 k-mesh): from 24 s (4 steps) to 3.8 min (spin-polarised, 6 steps) on 16 vCPUs (AMD EPYC), summing to 10 min.", "Together these used 4.5 vCPU-hours.", "Its runs, timed or not, include those on the perfect crystal, but not any shared ones behind its elements' energies and its competing phases."]}}